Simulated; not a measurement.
{"conductor": "CuAl2 (θ phase)", "grain_boundary": "asymmetric 83° boundary (-7 -3 2)/(1 -3 2)", "series": ["Asymmetric high-angle grain boundaries in CuAl2 (θ phase)"], "method_of_the_energies": "Plane-wave PAW DFT in our DFT code, at 0 K, without vibrations or spin–orbit coupling. The periodic cell has 240 atoms, and two boundaries about 15 Å apart, which an inversion makes alike. r²SCAN relaxed its atoms (to 0.015 eV/Å, on a coarser mesh, and without the program's test for saddles) and its third vector. The energies are single points on a mesh of 80 k-points in the whole zone, in 2 layers along the normal, with a Gaussian smearing of 0.15 eV extrapolated to none, and with the search for lower electronic states on. Those in PBEsol and RPBE are on r²SCAN's structures, scaled evenly to each method's own bulk volume. The plane waves fade out smoothly around 450 eV in r²SCAN, 450 eV in PBEsol and 450 eV in RPBE. The boundary's energy is the excess over the perfect crystal, strained as each grain is, on the same k-points in the plane, so that much of their error cancels.", "method_of_the_resistance": "Landauer transmission at zero bias between two semi-infinite perfect crystals, from plane-wave PAW DFT in our DFT code, in r²SCAN, PBEsol and LAK (the meta-GGA of Lebeda, Aschebrock and Kümmel), all on one structure. The junction's potential comes from a slab of 363 atoms, with about 15 Å or more of each crystal, k-points that span 38 Å or more, a Gaussian smearing of 0.1 eV and no search for lower electronic states. Each crystal's potential comes from a bulk run of its own. The plane waves fade out smoothly around 450 eV in r²SCAN, 360 eV in PBEsol and 570 eV in LAK. The conductance per area, G, is averaged over the electrons' energies at 300 K, with the atoms at rest, and is summed over 42 inequivalent k-points in r²SCAN, on a fixed mesh of 10×8. With G₁ and G₂ the perfect crystals' ballistic conductances, the specific resistance is 1/G − (1/G₁ + 1/G₂)/2, a formula that takes the arriving electrons' directions to be randomised. 1 fΩ m² is 10⁻¹⁵ Ω m². The junction is one boundary of the periodic cell, cut midway to the next on each side, and not relaxed again. The program's second, refined self-consistent run was left out.", "structure_found_by": "Learned potentials only proposed the structures. 4 independent searches, and one more from their best, made 15,532 trials on the learned NEP89 and PET-MAD-XS, many with annealing, that varied the grains' slide and the boundary's number of atoms, and exchanged unlike atoms, at the crystal's own composition. The learned PET-MAD ranked the best, and another learned potential annealed the lowest again. r²SCAN relaxed 14 candidates, and this is the lowest that ended soundly, as the relaxation's mesh ranked them. No larger repeat was tried, and the search kept the boundary to a layer about 10 Å thick.", "tests": "These tests began from our usual meshes, which have a single layer of k-points along the normal. We tested one randomly drawn high-angle boundary in each of nine conductors, in r²SCAN. Grains about 1.7 times as thick changed the energy by at most 3%. Outside MoSi2, they changed the resistance by 4% in Cu and by under 2% in the rest. In six, 18 Å of each crystal in place of 11, and a finer sum over k-points, each changed the resistance by under 1%. MoSi2's changed by 7% with a longer slab and by 2% with a finer sum. Searches twice as long, from other seeds, changed the energy by at most 1.9% for eight boundaries in elemental metals and eight in compounds, but two of their resistances by 5 and 9%. For one boundary each in CoAl, RhAl, IrAl, NiSi and NiSi2, 22 Å of each crystal in place of 15 changed the resistance by at most 0.4%, though a crystal's potential had strayed by up to 0.5 eV. On 15 ordered grain boundaries in 11 conductors, 25 Å of each crystal in the slab changed the resistance by at most 0.5%. As a second code, SIESTA with TBtrans repeated 21 of our smaller general boundaries and faults in PBEsol, on the same structures and by the same formula. Of those, 9 had guests, and all were drawn at random. Our DFT code's whole resistance differed from SIESTA's by a median 0.9%, and by at most 19%.", "lab_check": "We found no usable measurement of the resistance of a boundary or fault in such a compound. On elemental metals' clean boundaries this method missed its lab check, as in earlier studies, since real polycrystals resisted up to several times as much. These energies haven't been compared with measurements.", "geometry": {"chosen": "At random, from the boundaries with unlike planes on the two sides that fit a small periodic cell, are turned by over 15° and lie over 10° from a symmetric one. It stands for a general boundary, but isn't a draw from a real film's.", "lower grain": {"plane": "(-7 -3 2)", "along_x": "[1 -3 -1]"}, "upper grain": {"plane": "(1 -3 2)", "along_x": "[-1 -1 -1]"}, "disorientation_deg": 83, "that_smallest_equivalent_rotation's_axis_from_the_boundary's_normal_deg": 63, "largest_strain_of_either_grain_in_the_plane_percent": 0.8, "r²SCAN_lattice_constants_A": [6.001, 6.001, 4.8]}, "energy_J_m2": {"r²SCAN": 0.33, "PBEsol": 0.35, "RPBE": 0.29}, "resistance": {"r²SCAN": {"specific_resistance_fOhm_m2": 0.757, "conductance_per_fOhm_m2": 0.5499, "perfect_crystal's_ballistic_conductance_per_fOhm_m2": {"lower grain": 0.932, "upper grain": 0.952}, "percent_of_channels_reflected": {"lower grain": 41.0, "upper grain": 42.3}, "percent_that_must_reflect_for_want_of_a_channel_at_the_same_wavevector_of_this_cell": {"lower grain": 5.0, "upper grain": 7.0}, "change_in_the_resistance_on_every_other_k_point_percent": 0.3}, "PBEsol": {"specific_resistance_fOhm_m2": 0.689, "conductance_per_fOhm_m2": 0.5841, "perfect_crystal's_ballistic_conductance_per_fOhm_m2": {"lower grain": 0.969, "upper grain": 0.986}, "percent_of_channels_reflected": {"lower grain": 39.7, "upper grain": 40.8}, "percent_that_must_reflect_for_want_of_a_channel_at_the_same_wavevector_of_this_cell": {"lower grain": 4.0, "upper grain": 6.0}, "change_in_the_resistance_on_every_other_k_point_percent": -0.6}, "LAK": {"specific_resistance_fOhm_m2": 0.784, "conductance_per_fOhm_m2": 0.5358, "perfect_crystal's_ballistic_conductance_per_fOhm_m2": {"lower grain": 0.915, "upper grain": 0.934}, "percent_of_channels_reflected": {"lower grain": 41.4, "upper grain": 42.6}, "percent_that_must_reflect_for_want_of_a_channel_at_the_same_wavevector_of_this_cell": {"lower grain": 5.0, "upper grain": 7.0}, "change_in_the_resistance_on_every_other_k_point_percent": 0.2}}, "its_range_across_methods_as_percent_of_their_mean": 12.8, "resistivity_that_one_such_boundary_across_a_line_every_10_nm_would_add_uOhm_cm": {"r²SCAN": 7.57, "PBEsol": 6.89, "LAK": 7.84}, "resistance_over_that_of_a_wall_that_scatters_every_electron_at_random": {"r²SCAN": 0.71, "PBEsol": 0.67, "LAK": 0.72}, "copper_by_the_same_methods": {"of": "the mean of six asymmetric high-angle grain boundaries", "specific_resistance_fOhm_m2": {"r²SCAN": 0.185, "PBEsol": 0.184, "LAK": 0.19}, "this_one's_over_that": {"r²SCAN": 4.1, "PBEsol": 3.7, "LAK": 4.1}}, "another_form_of_this_boundary": {"about": "In r²SCAN, the next form, as the relaxation's mesh ranked them.", "energy_J_m2": 0.36, "specific_resistance_fOhm_m2": 0.816}, "the_boundary": {"about": "In r²SCAN, against the perfect crystal with as many atoms. An atom is disturbed if its dozen or so nearest neighbours lie, as a root mean square, over 0.24 Å from their places on either side, where one of the wrong element counts as missing.", "repeat's_area_A2": 115.8, "excess_volume_A3_per_A2": 0.11, "disturbed_atoms_per_nm2": 41.5, "thickness_of_their_layer_A": 6.9, "change_in_pairs_within_2.96_A_per_nm2": {"Al–Al": 11.2, "Al–Cu": -5.2, "Cu–Cu": 2.6}, "shortest_distances_A": {"Al–Al": {"here": 2.6, "in_the_bulk": 2.7}, "Al–Cu": {"here": 2.38, "in_the_bulk": 2.56}, "Cu–Cu": {"here": 2.38, "in_the_bulk": 2.4}}, "roomiest_hole's_distance_to_its_atoms_A": {"here": 2.19, "in_the_bulk": 1.85}}, "structure": {"repeat_in_the_plane_A": [[9.7691, 0.0, 0.0], [-4.9035, 11.8527, 0.0]], "lower_crystal": {"fills_the_heights_below_A": -0.135, "vectors_A": [[-9.7691, 0.0, 0.0], [-4.8656, -11.8527, 0.0], [-3.0437, -3.7163, 0.7476]], "atoms_A": [["Cu", 4.257, 6.678, -0.746], ["Cu", 3.652, 8.891, -0.002], ["Al", 1.224, 5.486, -3.431], ["Al", 5.447, 8.675, -1.802], ["Al", 4.3, 6.249, -3.258], ["Al", 2.371, 7.913, -1.975]]}, "atoms_between_A": [["Cu", 3.64, 8.887, -0.027], ["Cu", 1.225, 2.966, 0.027], ["Al", -1.899, 8.615, 0.259], ["Al", -4.275, 10.596, 0.288], ["Al", 1.183, 9.379, 0.424], ["Al", -1.189, 11.38, 0.487], ["Cu", 3.033, 11.108, 0.737], ["Cu", 0.62, 5.186, 0.771], ["Al", 4.828, 4.9, 1.025], ["Al", 2.471, 6.901, 1.06], ["Al", -1.858, 5.654, 1.178], ["Al", 5.523, 7.658, 1.206], ["Cu", 0.001, 7.396, 1.48], ["Cu", 7.329, 1.476, 1.495], ["Al", 1.798, 1.2, 1.784], ["Al", -0.567, 3.187, 1.818], ["Al", 4.856, 1.98, 1.958], ["Al", 2.504, 3.942, 2.009], ["Cu", -0.62, 9.605, 2.233], ["Cu", 6.731, 3.677, 2.261], ["Al", 1.189, 11.344, 2.463], ["Al", 3.617, 9.323, 2.478], ["Al", -3.099, 10.115, 2.665], ["Al", 9.215, 0.225, 2.706], ["Cu", 6.098, 5.878, 2.981], ["Cu", -1.237, 11.819, 3.004], ["Al", -1.884, 7.632, 3.145], ["Al", 0.606, 5.623, 3.279], ["Al", 3.639, 6.376, 3.443], ["Al", 1.294, 8.362, 3.473], ["Cu", 5.483, 8.109, 3.725], ["Cu", 3.083, 2.181, 3.784], ["Al", 7.315, 1.94, 4.026], ["Al", 4.962, 3.89, 4.109], ["Al", 0.621, 2.655, 4.176], ["Al", -1.727, 4.665, 4.25], ["Cu", 4.881, 10.31, 4.49], ["Cu", 2.504, 4.394, 4.554], ["Al", -0.577, 10.069, 4.747], ["Al", 2.4, 10.823, 4.758], ["Al", 1.852, 0.165, 4.774], ["Al", 4.978, 0.988, 4.967], ["Cu", 9.142, 0.652, 5.19], ["Cu", 1.88, 6.608, 5.297], ["Al", -0.686, 7.178, 5.408], ["Al", 6.193, 6.285, 5.448], ["Al", 3.828, 8.267, 5.575], ["Al", -2.973, 9.069, 5.65], ["Cu", -1.097, 2.893, 6.009], ["Cu", 1.331, 8.808, 6.026], ["Al", 0.689, 4.573, 6.244], ["Al", 2.972, 2.499, 6.282], ["Al", 6.207, 3.416, 6.47], ["Al", 3.797, 5.272, 6.542], ["Cu", 0.68, 11.108, 6.64], ["Cu", -1.707, 5.216, 6.789], ["Al", 7.459, 1.029, 7.056], ["Al", -1.833, 11.294, 7.096], ["Al", 0.688, 1.27, 7.188], ["Al", 2.962, 10.223, 7.384], ["Cu", 5.18, 7.209, 7.489], ["Cu", 0.373, 6.89, 7.523], ["Cu", 4.992, 1.426, 7.531], ["Al", -2.121, 7.591, 7.954], ["Al", 5.487, 9.668, 7.979], ["Al", 2.684, 7.603, 8.075], ["Al", 0.079, 9.355, 8.169], ["Al", -0.901, 3.211, 8.52], ["Al", 6.366, 5.168, 8.621], ["Al", 4.016, 3.305, 8.634], ["Al", 1.562, 5.067, 8.746], ["Cu", 1.554, 11.567, 8.993], ["Cu", -3.291, 11.669, 9.047], ["Cu", 3.98, 5.705, 9.073], ["Cu", -0.918, 5.649, 9.155], ["Al", 8.904, 0.232, 9.475], ["Al", 6.425, 2.16, 9.545], ["Al", 1.446, 2.243, 9.625], ["Al", 4.012, 0.267, 9.628], ["Al", -2.105, 9.534, 9.981], ["Al", 5.279, 7.633, 10.012], ["Al", 2.752, 9.509, 10.043], ["Al", 0.4, 7.499, 10.158], ["Cu", 5.238, 10.105, 10.508], ["Cu", 0.324, 10.047, 10.539], ["Cu", 7.636, 4.11, 10.55], ["Cu", 2.802, 4.138, 10.62], ["Al", -2.197, 6.656, 11.049], ["Al", 2.763, 6.646, 11.069], ["Al", 5.213, 4.692, 11.129], ["Al", 0.288, 4.659, 11.17], ["Al", 8.882, 2.075, 11.486], ["Al", 6.49, 0.163, 11.525], ["Al", 3.988, 2.119, 11.561], ["Al", 1.631, 0.19, 11.571], ["Cu", 4.029, 8.626, 12.026], ["Cu", 6.441, 2.652, 12.043], ["Cu", -0.888, 8.608, 12.061], ["Cu", 1.545, 2.683, 12.097], ["Al", 3.947, 11.108, 12.505], ["Al", -0.929, 11.104, 12.517], ["Al", -3.316, 9.158, 12.561], ["Al", 1.564, 9.157, 12.579], ["Al", 5.24, 6.613, 13.008], ["Al", 0.358, 6.61, 13.028], ["Al", 7.701, 4.63, 13.065], ["Al", 2.844, 4.641, 13.106], ["Cu", 2.804, 7.155, 13.536], ["Cu", -2.092, 7.139, 13.539], ["Cu", 5.253, 1.203, 13.552], ["Cu", 0.346, 1.204, 13.553], ["Al", 5.2, 3.711, 14.022], ["Al", 0.299, 3.731, 14.027], ["Al", 7.683, 1.754, 14.081], ["Al", 2.796, 1.748, 14.096], ["Al", -3.313, 11.047, 14.495], ["Al", 1.574, 11.047, 14.502], ["Al", 4.064, 9.112, 14.546], ["Al", -0.814, 9.104, 14.564], ["Cu", 4.011, 11.593, 15.026], ["Cu", -0.867, 11.602, 15.031], ["Cu", 6.473, 5.689, 15.041], ["Cu", 1.595, 5.698, 15.046]], "upper_crystal": {"fills_the_heights_above_A": 15.275, "vectors_A": [[-4.8846, 0.0, 0.0], [0.019, -11.8527, 0.0], [1.2324, 4.4713, 1.4899]], "atoms_A": [["Cu", 7.671, 7.135, 13.544], ["Cu", 6.471, 5.685, 15.038], ["Al", 5.235, 7.54, 10.091], ["Al", 6.424, 8.19, 15.511], ["Al", 6.431, 9.143, 12.594], ["Al", 5.228, 6.587, 13.008]]}}, "notes_on_the_results": {"doubts": ["In r²SCAN another form, within 0.02 J/m² of this one, resists 8% more."]}, "run_times": ["r²SCAN relaxation of the bulk, in our DFT code (6 atoms): 52 s on 16 vCPUs (AMD EPYC).", "r²SCAN relaxation of the two strained crystals, in our DFT code (6 atoms): 36 s on one H100.", "search for the boundary's low forms, on the learned potentials NEP89, PET-MAD-XS and PET-MAD, 5 runs: 6,012 to 6,061 s each on 32 vCPUs (AMD EPYC).", "anneals by molecular dynamics, and relaxations with a learned potential, and not DFT, 3 runs (240 to 264 atoms): 359 to 372 s each on one shared H100.", "r²SCAN relaxation of a form of the boundary, in our DFT code, 14 runs (240 to 264 atoms): 210 to 1,358 s each on 32 vCPUs (AMD EPYC, Intel Xeon).", "r²SCAN single points of the grains' perfect crystals, in our DFT code (6 atoms): 26 s on 16 vCPUs (AMD EPYC).", "r²SCAN single point of the bicrystal, in our DFT code, 2 runs (240 to 264 atoms): 83 to 126 s each on one H100.", "r²SCAN single points of the grains' perfect crystals, in our DFT code (6 atoms): 19 s on one H100.", "PBEsol relaxation of the bulk, in our DFT code (6 atoms): 36 s on 16 vCPUs (AMD EPYC).", "PBEsol single point of the bicrystal, in our DFT code (240 atoms): 46 s on one H100.", "PBEsol single points of the grains' perfect crystals, in our DFT code (6 atoms): 14 s on one H100.", "RPBE relaxation of the bulk, in our DFT code (6 atoms): 35 s on 16 vCPUs (AMD EPYC).", "RPBE single point of the bicrystal, in our DFT code (240 atoms): 52 s on one H100.", "RPBE single points of the grains' perfect crystals, in our DFT code (6 atoms): 13 s on one H100.", "r²SCAN transmission in our DFT code, 2 runs (363 to 373 atoms): 136 to 146 s each on one H100.", "PBEsol transmission in our DFT code (363 atoms): 105 s on one H100.", "LAK transmission in our DFT code (363 atoms): 203 s on one H100."]}